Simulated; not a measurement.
{"step": "MoH(Cp)* → MoH* + (Cp)*", "abbreviations": {"Cp": "cyclopentadienyl, C5H5"}, "face": "β-Mo₂N(001)", "about": "Part of a network of reactions for the thermal atomic layer deposition of Mo2N on itself. The slab was cut from the crystal at rev-vdW-DF2's lattice (a = 4.244, c = 7.987 Å), and is 10.3 Å thick, with its lowest 67% of atoms held and Mo and N outermost. In rev-vdW-DF2 it had the lowest surface energy of 12 endings with the film's own formula, of 8 low-index faces that aren't polar, each in its smallest cell. In rev-vdW-DF2's tests of this slab with Cl, CO and an adatom, a finer k-mesh than the energies' moved an energy of adsorption by up to 0.03 eV (1.3%), a wider cell (where the site was the same) by 0.01 eV (0.4%), and more held layers by 0.01 eV (0.6%), where the percentages are of those energies' mean size. In rev-vdW-DF2 3.5% of the bulk crystal's phonon modes are imaginary, down to 125i cm⁻¹, so it may distort, though this slab didn't. By that functional's static energies this ending would take up more N wherever the film is stable, so a lone fragment here binds to a face that would probably be partly covered. Vibrations are taken on a rigid slab, so by the reduced mass the stretch of a bond to one of its N, other than H's, can be a quarter or more too low. The film is taken to be this form of the crystal, though it may grow in another, or be amorphous.", "method": "Plane-wave PAW DFT in our DFT code. rev-vdW-DF2 made the structures and vibrations, from starts that learned potentials proposed, and r²SCAN+rVV10, optB88-vdW and RPBE are single points on those structures. optB88-vdW is close kin to rev-vdW-DF2, so their agreement shows little, and RPBE has no dispersion, so it binds large fragments too weakly. A star marks what is adsorbed. Each fragment is alone in its cell on a clean face, where a film that grows is crowded and rough. Energies are electronic, with no zero-point energy unless they say so. The slab is Mo72N36, with its lowest 72 atoms held, in a cell of 1.08 nm² by 27.5 Å, with a dipole correction. Its k-mesh is 2×2 shifted for structures and 3×3 shifted for energies, which are extrapolated from a Gaussian smearing of 0.2 eV. Each energy had a search for lower electronic states. rev-vdW-DF2's also tested for a magnet, and the other methods have spin only where it found one. Wavenumbers are with the slab held still, so by the reduced mass the stretch of a bond to one of its atoms is too low, by up to about half where that atom is much the lighter. Reactants and products are each at their lowest found, and apart, from runs that aren't among those timed here. Atoms count as bonded within 1.22 times the sum of their covalent radii plus 0.1 Å, and hollows of different stacking aren't told apart.", "search": "The learned potential PET-MAD began 64 scans, and refined the lowest. Another learned potential climbed from 32 copies of the lowest tops. DFT tried 2 of the lowest paths, and a lower one may exist. Moves between sites and conformers are taken to be faster than the step. One calculator jumped between all these structures, which is the likely cause of any warning on its trajectory's energy.", "known_errors": ["Against 15 barriers of small molecules on Ru, Rh, Ir and NiAl, derived from measurements (three are those of functionals that match molecular beams, one of them RPBE), the mean absolute error was 0.41 eV (46% of the mean size) in rev-vdW-DF2, 0.50 (55%) in r²SCAN+rVV10, 0.35 (39%) in optB88-vdW and 0.16 (18%) in RPBE. On average rev-vdW-DF2 put the 7 from the gas 0.56 eV (77%) too low, the 5 splittings on the surface 0.29 eV (31%) too low and the 3 recombinations 0.28 eV (22%) too high. In rev-vdW-DF2, 29 differences between them of over 0.2 eV (0.87 on average) were 58% off, and 86% had the right sign. So rev-vdW-DF2 missed our pass mark (0.2 eV and 25%, with differences under 50% off and 85% right in sign). RPBE met it. Trends between faces are barely tested. No measured case had a halogen, a precursor or a large ligand, or was on Mo or a silicide.", "In all 26 whole reactions that were checked against tabulated enthalpies (of metal halides, carbonyls and RuO₄), all four methods put the way from the gaseous precursor to the film too far uphill, by a mean 1.6 to 1.9 eV a molecule (47% to 57% of the mean size). Their spread doesn't show this error, and how it's shared among the steps is unknown.", "A random 162 steps were searched again on PET-MAD alone, about three times as hard and from another seed. In rev-vdW-DF2 its top was over 0.1 eV lower (about 14% of a typical barrier) in 24, and that much higher in 11. Only 10 of the lower ones were converged saddles that lead to the products, and those were at most 0.5 eV lower.", "As a test of the program alone, VASP made r²SCAN+rVV10 single points on the same structures for 1099 steps of smaller fragments without spin. Its barriers differed from our DFT code's by a mean 0.004 eV (0.6% of their mean size), and by at most 0.03."], "outcome": "On the lowest proposed path DFT couldn't converge this step's saddle, so the barrier is only an estimate, which may be too high or too low. The top is no stationary point: DFT relaxed it with its reacting coordinates held where PET-MAD's path was highest, and with springs on any other bond within the adsorbate that was about to part. ", "reaction_energy_eV": {"rev-vdW-DF2": 0.95, "r²SCAN+rVV10": 1.11, "optB88-vdW": 0.94, "RPBE": 1.45, "range": "0.51 eV, 46% of their mean size (0.17 eV without RPBE)", "signs": "agree"}, "in_rev-vdW-DF2": {"apart": {"MoH(Cp)*": "Mo to 4 Mo; C to 1 Mo; H to 1 Mo", "MoH*": "Mo to 5 Mo; H to 1 Mo", "(Cp)*": "C to 1 Mo (×2); C to 2 Mo (×2); H to 1 Mo (×2)"}, "at_the_top": {"bonds_to_the_slab_Å": {"Mo1–Mo(s)": [2.42, 2.52, 2.64, 2.72, 3.21], "C2–Mo(s)": [2.68], "C4–Mo(s)": [2.6, 2.62], "C6–Mo(s)": [2.27], "H12–Mo(s)": [1.87]}, "own_bonds_Å": {"Mo1–C2": 2.45, "C2–C4": 1.47, "C4–C6": 1.45, "C6–C8": 1.46, "C2–C10": 1.46, "C8–C10": 1.39, "Mo1–H12": 1.88}, "bader_charge_e": -0.7, "bader_charges_e": {"Mo1": 0.29, "C2": -0.23, "C4": -0.2, "C6": -0.19, "C8": -0.13, "C10": -0.04}, "work_function_eV": {"clean": 4.15, "with_it": 3.8}, "d_band_centre_of_the_bonded_atoms_when_clean_eV": -0.32, "largest_move_of_a_slab_atom_Å": 0.33, "wavenumbers_cm-1": "53 104 126 130 154 177 183 239 290 559 587 595 677 684 708 749 798 833 851 929 950 1001 1018 1063 1142 1206 1244 1289 1313 1346 1419 2871 3036 3057 3098 3135"}}, "run_times": ["a search for a fragment's poses with the learned potential PET-MAD (120 atoms): 937 s on 16 vCPUs (Intel Xeon).", "a search for a step's saddles with the learned potential PET-MAD (120 atoms): 5,854 s on 16 vCPUs (AMD EPYC).", "rev-vdW-DF2 search for a saddle and its ends in our DFT code, with the learned potential PET-MAD choosing the steps (120 atoms): 12,599 s on 16 vCPUs (Intel Xeon).", "rev-vdW-DF2 relaxation of a slab in our DFT code (108 atoms): 56 s on 16 vCPUs (AMD EPYC).", "rev-vdW-DF2 single point on a slab in our DFT code, with a search for lower electronic states, 3 runs (108 to 120 atoms): 31 to 1,487 s each on 16 vCPUs (AMD EPYC, Intel Xeon).", "r²SCAN+rVV10 single point on a slab in our DFT code, with a search for lower electronic states, 2 runs (108 to 120 atoms): 227 to 465 s each on 16 vCPUs (AMD EPYC, Intel Xeon).", "optB88-vdW single point on a slab in our DFT code, with a search for lower electronic states, 2 runs (108 to 120 atoms): 91 to 95 s each on 16 vCPUs (AMD EPYC, Intel Xeon).", "RPBE single point on a slab in our DFT code, with a search for lower electronic states, 2 runs (108 to 120 atoms): 122 to 167 s each on 16 vCPUs (Intel Xeon).", "searches for saddles and their ends with a learned potential, and not DFT (120 atoms): 11 s on one shared H100.", "rev-vdW-DF2 force constants of an adsorbate by finite differences in our DFT code, 2 runs (120 atoms): 1,133 to 1,461 s each on 16 vCPUs (AMD EPYC, Intel Xeon)."]}